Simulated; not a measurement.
{"formula": "Pd12PtCu6", "space_group": "R-3", "property": "plasma frequency and Fermi velocity", "method": {"name": "r²SCAN", "program": "The DFT code and BoltzTraP2 26.3.1", "known_error": "In our tests on 28 metals, its plasma frequencies missed the measured ones by 13% in the median and were mostly too high, most of all in the magnets Fe and FeSn, at 1.7 and 2.6 times the measured."}, "notes": ["BoltzTraP2 interpolated the bands from 10451 irreducible k-points. The sums over the Fermi surface are at 300 K, without spin–orbit coupling. The plasma frequency is Drude's, unscreened. All electrons are taken to have one mean free path λ, which isn't calculated. Correlations that make electrons heavier are left out."], "structure": {"cell": {"a": 11.773, "c": 6.628}, "sites": [["Pd", "18f", 0.0142, 0.1424, 0.6637], ["Pd", "18f", 0.0662, 0.5608, 0.6712], ["Pt", "3a", 0, 0, 0], ["Cu", "18f", 0.0342, 0.2809, 0.3308]], "relaxed_in": "r²SCAN", "starting_structure": "a calculated one from the Alexandria database"}, "values": {"plasma_frequency_eV": 2.68, "rms_fermi_velocity_1e5_m_per_s": 1.77, "resistivity_times_mean_free_path_1e-16_ohm_m2": 14.6, "lowest_plasma_frequency_eV": 2.59, "highest_plasma_frequency_eV": 2.85, "resistivity_times_mean_free_path_along_best_axis_1e-16_ohm_m2": 13.8, "resistivity_times_mean_free_path_along_worst_axis_1e-16_ohm_m2": 15.0}, "ground_state": {"method": "r²SCAN", "program": "dft", "energy_above_hull_meV_per_atom": 19, "magnetic_order": "none"}, "notes_on_the_results": {"notes": ["The plasma frequency is 2.59 eV in the ab plane and 2.85 along c, with a root mean square of 2.68. On their own k-mesh, these sums have 1.23 states per eV and atom at the Fermi level.", "The resistivity times λ is 15.0 × 10⁻¹⁶ Ω m² in the ab plane and 13.8 along c, with a harmonic mean of 14.6."]}, "run_times": {"this_property": ["r²SCAN single point with band energies, 40 runs (19 atoms, 200 k-points): from 15 s (bands at 60 k-points) to 3.0 min (bands at 471 k-points) on 16 vCPUs, summing to 54 min.", "BoltzTraP2, band interpolation and Boltzmann transport, 4 runs (19 atoms, 13 bands): from 5 s (60 irreducible k-points) to 14 s (1,128 irreducible k-points) on 4 vCPUs (AMD EPYC), summing to 36 s.", "BoltzTraP2, band interpolation and Boltzmann transport, 2 runs (19 atoms, 13 bands): 40 s (3,299 irreducible k-points) and 5.9 min (10,451 irreducible k-points) on 32 vCPUs.", "Together these used 18 vCPU-hours."]}}